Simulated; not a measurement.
{"formula": "Cu2TiS4", "space_group": "Imma", "property": "electric field gradients and quadrupole couplings", "method": {"name": "r²SCAN", "program": "dft", "known_error": "In our tests on 74 crystals, 83 quadrupole couplings of various elements lay typically 10% from the measured ones, and within 25% four times in five, though small ones can be far off."}, "notes": ["The gradients are for atoms at rest. Vzz is the tensor's principal value of largest size. A coupling is the size of eQVzz/h, for the isotope's tabulated quadrupole moment Q (Stone, IAEA, INDC(NDS)-0833, 2021). A site's number counts its element's sites in the structure's order.", "The remaining notes are on the crystal's structure and ground state.", "r²SCAN puts Cu's and Ag's filled d levels too high, so such a compound's gap is typically 0.6 to 1.1 eV too narrow, and can close."], "caution": "Some of these results are doubtful; see the notes after them.", "structure": {"cell": {"a": 6.658, "b": 6.868, "c": 10.884}, "sites": [["Cu", "4a", 0, 0, 0], ["Cu", "4e", 0, 0.25, 0.6007], ["Ti", "4c", 0.25, 0.25, 0.25], ["S", "8h", 0, 0.0055, 0.2667], ["S", "8i", 0.2227, 0.25, 0.0186]], "relaxed_in": "r²SCAN", "starting_structure": "a calculated one from the Alexandria database"}, "values": {"sites": {"Cu1": {"Vzz_1e21_V_per_m2": -6.34, "asymmetry": 0.21, "Vzz_axis": "along c", "isotope": "63Cu", "quadrupole_coupling_size_MHz": 33.7, "highest_NQR_line_MHz": 17.0}, "Cu2": {"Vzz_1e21_V_per_m2": 1.3, "asymmetry": 0.13, "Vzz_axis": "along c", "isotope": "63Cu", "quadrupole_coupling_size_MHz": 6.93, "highest_NQR_line_MHz": 3.47}, "Ti": {"Vzz_1e21_V_per_m2": 5.12, "asymmetry": 0.48, "isotope": "49Ti", "quadrupole_coupling_size_MHz": 30.6, "highest_NQR_line_MHz": 6.4}, "S1": {"Vzz_1e21_V_per_m2": 2.88, "asymmetry": 0.05, "isotope": "33S", "quadrupole_coupling_size_MHz": 4.83, "highest_NQR_line_MHz": 2.42}, "S2": {"Vzz_1e21_V_per_m2": -7.17, "asymmetry": 0.64, "isotope": "33S", "quadrupole_coupling_size_MHz": 12.0, "highest_NQR_line_MHz": 6.41}}}, "ground_state": {"method": "r²SCAN", "program": "dft", "energy_above_hull_meV_per_atom": 46, "magnetic_order": "none"}, "notes_on_the_results": {"notes": ["By Löwdin's projections, Cu1's d orbitals hold 9.53 electrons, and dxy + dx²−y² − (dxz + dyz)/2 − dz² is −0.36, with z along the axis of Vzz; Cu2's d orbitals hold 9.66 electrons, and dxy + dx²−y² − (dxz + dyz)/2 − dz² is +0.05, with z along the axis of Vzz. These counts move charge from anions to cations, so they compare only between sites with like neighbours, and to about 0.03 electron. A positive imbalance makes Vzz more positive, but uneven p orbitals, which aren't counted, often outweigh it.", "At Ti, S1 and S2, a coarser mesh of k-points may change the gradient by up to a quarter, or by 0.04 × 10²¹ V/m² where it is small."]}, "run_times": {"this_property": ["r²SCAN single point with electric field gradients, 2 runs (14 atoms): 12 s (384 k-points) and 22 s (720 k-points) on 16 vCPUs (AMD EPYC).", "r²SCAN single point (14 atoms, 384 k-points): 15 s on 16 vCPUs (AMD EPYC).", "Together these used 13 vCPU-minutes."]}}